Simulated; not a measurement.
{"formula": "Ru3P2", "space_group": "P-3m1", "property": "Bader charges", "method": {"name": "r²SCAN, with Bader's analysis of the density", "program": "our DFT code", "known_error": "In our tests on over 100 crystals, our DFT code's and VASP's mean charges of an element differed by 0.01 e in the median, and by about 0.3 e at most, in perchlorates, where our DFT code's match a calculation with all the electrons."}, "notes": ["Sites are numbered by element in the order of the structure's list, and are given only where an element's atoms differ by 0.05 e or more.", "A Bader charge is not an oxidation state: in a salt it's usually smaller, and in an alloy it also counts how the atoms share the space.", "Our own script averages the atoms' charges, and gives any maximum of the density on a bond between two like atoms of a non-metal or metalloid to those atoms.", "Electrons between the atoms, as in an electride, count as an atom's unless the density has a maximum there."], "values": {"mean_charges_e": {"Ru": 0.08, "P": -0.12}, "charges_of_unlike_sites_e": {"Ru1": 0.15, "Ru2": 0.04}, "mean_basin_volumes_Å3": {"Ru": 14.6, "P": 12.5}}, "structure": {"cell": {"a": 3.791, "c": 5.528}, "sites": [["Ru", "1a", 0, 0, 0], ["Ru", "2d", "1/3", "2/3", 0.3375], ["P", "2d", "1/3", "2/3", 0.7674]], "relaxed_in": "r²SCAN", "starting_structure": "a calculated one from the Alexandria database"}, "ground_state": {"method": "r²SCAN", "program": "our DFT code", "energy_above_hull_meV_per_atom": 0, "magnetic_order": "none"}, "run_times": {"this_property": ["Our DFT code, r²SCAN single point with Bader charges (5 atoms, 1,521 k-points): 26 s on 4 vCPUs (AMD EPYC)."]}}